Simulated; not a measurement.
{"formula": "Pd6AuAl2", "space_group": "Fmmm", "property": "Mössbauer parameters", "of": {"nucleus": "197Au"}, "method": {"name": "r²SCAN", "program": "dft", "known_error": "Those of linear gold(I) were 11 to 38% too small, and those of square-planar gold(III) up to 1.9 mm/s off, most of all where the measured one is near zero."}, "notes": ["Spin–orbit coupling is left out, which can move the gradients at and beside Au. In our tests it moved some heavy elements' by next to nothing, and Bi's in Bi₂Se₃ by over half."], "values": {"sites": {"Au": {"isomer_shift_mm_per_s": null, "quadrupole_splitting_mm_per_s": -0.5, "Vzz_1e21_V_per_m2": -4.59, "asymmetry": 0.37, "Vzz_axis": "along b"}}}, "structure": {"cell": {"a": 4.153, "b": 10.382, "c": 12.427}, "sites": [["Pd", "8h", 0, 0.3342, 0], ["Pd", "16m", 0, 0.1525, 0.1748], ["Au", "4a", 0, 0, 0], ["Al", "8i", 0, 0, 0.3422]], "relaxed_in": "r²SCAN", "starting_structure": "a calculated one from the Alexandria database"}, "ground_state": {"method": "r²SCAN", "program": "dft", "energy_above_hull_meV_per_atom": 37, "magnetic_order": "none"}, "notes_on_the_results": {"notes": ["The parameters are for atoms at rest. Velocities are for the γ ray of 77.3 keV. The splitting has the sign of eQVzz, for the ground level's tabulated quadrupole moment Q of +547 mb (Stone, IAEA, INDC(NDS)-0833, 2021).", "At Au the isomer shift comes out as +1.76 mm/s.", "By Löwdin's projections in the DFT code, Au's d orbitals hold 9.66 electrons, and dxy + dx²−y² − (dxz + dyz)/2 − dz² is −0.05, with z along the axis of Vzz. These counts move charge from anions to cations, so they compare only between sites with like neighbours, and to about 0.03 electron. A positive imbalance makes Vzz more positive, but uneven p orbitals, which aren't counted, often outweigh it.", "The isomer shift is against a source in Pt, from the density at the nucleus by a straight line that is fitted to the measured shifts of 12 sites. It misses those by nearly a fifth of their range, so the shift isn't given as a value."]}, "run_times": {"this_property": ["r²SCAN single point with electric field gradients (9 atoms, 3,000 k-points): 42 s on 4 vCPUs (AMD EPYC).", "r²SCAN single point with electric field gradients on a coarser k-mesh as a check (9 atoms, 1,536 k-points): 84 s on 4 vCPUs (Intel Xeon).", "r²SCAN single point (9 atoms, 648 k-points): 44 s on 4 vCPUs (Intel Xeon).", "Together these used 11 vCPU-minutes."]}}